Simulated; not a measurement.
{"formula": "Sb2Se3", "space_group": "Pnma", "property": "the gap and the moments in a hybrid functional", "method": {"name": "a hybrid functional, starting from the crystal as relaxed in r²SCAN+rVV10", "program": "dft", "settings": {"hybrid": "PBE0"}, "run_in": "PBE0", "as_run": ["The DFT code calculated the crystal as relaxed in r²SCAN+rVV10, with no atom moved, in PBE0, which has 25% exact exchange at every range, with the rest of exchange and correlation from PBE."], "in_general": "Bands and any moments are made self-consistent in the hybrid from the ground state's magnetic order, with atoms held and without spin–orbit coupling. The less a crystal screens, the more exact exchange it needs. In our tests against 125 nonmagnetic solids' measured gaps, HSE06 was mostly nearer where PBE0 gave under 5 eV, which averaged 0.5 too wide. PBE0 was nearer above. Beyond 6.5 eV both fell short. The DFT code gives the levels and the moments, and our own scripts find the band edges among them."}, "notes": ["The DFT code calculated the crystal as relaxed in r²SCAN+rVV10, with no atom moved, in PBE0, which has 25% exact exchange at every range, with the rest of exchange and correlation from PBE."], "values": {"band_gap_by_PBE0_in_eV": 1.95}, "structure": {"cell": {"a": 12.01, "b": 3.989, "c": 11.599}, "sites": [["Sb", "4c", 0.0302, 0.25, 0.1708], ["Sb", "4c", 0.3551, 0.25, 0.9615], ["Se", "4c", 0.053, 0.25, 0.6287], ["Se", "4c", 0.2105, 0.25, 0.306], ["Se", "4c", 0.372, 0.25, 0.5541]], "relaxed_in": "r²SCAN+rVV10", "starting_structure": "a measured one from the Crystallography Open Database"}, "notes_on_the_results": {"notes": ["Band gap (PBE0): 1.95 eV, indirect, from a point near k = (0, 0, 0.18) to a point near k = (0, 0, 0.33). At their nearest, the two edges' k-points lie 0.08 Å⁻¹ apart. The least direct gap is 1.98 eV, at a point near k = (0, 0, 0.22). r²SCAN+rVV10's own gap is 1.11 eV, and its least direct gap is 1.14 eV. Here k is in the reciprocal axes of the conventional cell."]}, "run_times": {"this_calculation": ["PBE0 single point with band energies (20 atoms, 32 k-points, bands at 4 k-points): 9.0 min on 32 vCPUs (Intel Xeon)."]}}